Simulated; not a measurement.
{"formula": "KNiTc2O8", "space_group": "C2/m", "property": "orbital make-up of the electronic states", "method": {"name": "r²SCAN+U (U = 2.4 eV on Ni), with Löwdin's projections of the states", "program": "our DFT code", "known_error": "In our tests on eleven compounds of Cr to Ni, VASP's U, which acts on other orbitals than our DFT code's, gave the d states 1 to 9 points more of the valence edge, in one made the lowest empty state another band's, and moved the d states' centre up by up to 0.4 eV and the anion's p down by up to 0.6 in the five where those were compared, while another choice of orbitals often changes a share by 10 to 60% of itself."}, "notes": ["Our DFT code projects the states on free atoms' orbitals, made orthogonal by Löwdin's method, and our own script averages over energy, so counts and shares are approximate.", "A shell's centre is the mean energy of the middle 80% of its filled states, over all its element's atoms, and its marks are the means around their 10% and 90% points. Its count includes its share of the bonds, so a formally empty shell has one too.", "What a shell has below the lowest energy that is counted, as in the 2s bands of N, O and F, is left out, so its count can be short.", "Energies are from the Fermi level, and states are counted down to −12 eV, or −17 for K 3p. A shell may have gaps between its marks, so its centre is a mean and needn't be a level. Weight in a distant band can pull a mark far out, and the centre too.", "The U lowers the filled states of the shell that it acts on and raises the empty ones, so these figures depend on its size.", "Densities of states are of both spins, and are converged to about 5%, except beside narrow peaks and in dips. Those at the Fermi level are averaged over about 0.1 eV, so beside a steep edge they take in its tail.", "The empty d shell of K isn't projected on, though those of Ca, Sr and Ba are. So the other atoms' figures take in part of that weight, and can read up to about a fifth higher than they would beside one of those three.", "The rest of the states lies in shells that aren't named, such as most elements' outer s, or in no orbital, as between the atoms. Most metals' empty p shells aren't projected on, so their neighbours' counts and shares take in part of that weight.", "The remaining notes are on the crystal's structure and ground state.", "r²SCAN+U can choose the wrong magnetic order, or give one to a crystal that really has none.", "With a U, an order of the d orbitals can distort a crystal far more than it really does."], "caution": "The crystal's structure or ground state is in some doubt; see the notes after the results.", "values": {"filled_shells": {"K 3p": {"electrons_per_atom": 6.0, "centre_eV": -13.98, "lower_mark_eV": -14.1, "upper_mark_eV": -13.9}, "Ni 3d": {"electrons_per_atom": 8.2, "centre_eV": -4.53, "lower_mark_eV": -7.4, "upper_mark_eV": -3.1}, "Tc 4d": {"electrons_per_atom": 4.3, "centre_eV": -7.31, "lower_mark_eV": -8.2, "upper_mark_eV": -4.2}, "O 2p": {"electrons_per_atom": 4.8, "centre_eV": -5.34, "lower_mark_eV": -7.9, "upper_mark_eV": -3.5}}, "states_at_the_fermi_level_per_eV_per_atom": 0.27, "mean_states_per_eV_per_atom_in_ranges_from_the_fermi_level": {"−1.5 to 0 eV": 0.055, "−0.3 to 0 eV": 0.27, "0 to 0.3 eV": 0.51, "0 to 1.5 eV": 0.39}, "shares_at_the_fermi_level_percent": {"Tc 4d": 45, "O 2p": 41, "Ni 3d": 10, "the rest": 4}, "states_at_the_fermi_level_per_eV_per_atom_of_its_element": {"Ni 3d": 0.33, "Tc 4d": 0.74, "O 2p": 0.17}}, "structure": {"cell": {"a": 8.738, "b": 5.716, "c": 7.72, "beta": 96.17}, "sites": [["K", "2a", 0, 0, 0], ["Ni", "2c", 0, 0, 0.5], ["Tc", "4i", 0.3802, 0, 0.7111], ["O", "4i", 0.229, 0, 0.5461], ["O", "4i", 0.3099, 0, 0.91], ["O", "8j", 0.0082, 0.2491, 0.3099]], "relaxed_in": "r²SCAN+U (U = 2.4 eV on Ni)", "starting_structure": "a calculated one from the Alexandria database"}, "ground_state": {"method": "r²SCAN+U", "program": "our DFT code", "energy_above_hull_meV_per_atom": 65, "magnetic_order": "ferromagnetic", "kind_of_order_is_decided_in_this_method": false}, "notes_on_the_results": {"notes": ["Within 1.5 eV of the Fermi level the density of states, per eV and atom and averaged over about 0.1 eV, is highest (0.78) at +0.40 eV. It stays above half of that from +0.08 to +0.68 eV. Unaveraged, it is under 0.002, as in a gap or a very light band, from about −2.72 to −0.32 eV.", "The remaining notes are on the crystal's structure and ground state.", "The crystal's relaxation moved far from the starting structure.", "The crystal's relaxation began in space group P-3m1 with 12 atoms in the primitive cell, and didn't keep that symmetry.", "The magnetic order is undecided, since the lowest states are too close to rank with confidence.", "The electrons with a U may settle in several states, and this is the lowest that a search found in this cell.", "The ground state's Fermi level lies about 0.3 eV above a gap of about 2.5 eV, with 1 electron between them for every 12 atoms.", "The crystal comes out as a metal with its U, which suits insulators: a U favours moments, and an order of charges or orbitals that would open a gap can be missed."]}, "run_times": {"this_property": ["Our DFT code, r²SCAN+U single point with density of states (12 atoms, 320 k-points, 1,764-point k-mesh for the density of states, spin-polarised): 65 s on 16 vCPUs (AMD EPYC)."]}}